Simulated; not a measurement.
{"step": "SiHOC(CH3)(CHC(CH3)(O))* → SiOC(CH3)(CHC(CH3)(O))* + H*", "face": "Ir(211)", "about": "Part of a network of reactions for the thermal atomic layer deposition of Ir on itself. The slab was cut from the crystal at rev-vdW-DF2's lattice (a = 3.859 Å), and is 8.5 Å thick, with its lowest 50% of atoms held. It has (111) terraces three atoms wide, between (100) steps. In rev-vdW-DF2's tests of this slab with Cl, CO and an adatom, a finer k-mesh than the energies' moved an energy of adsorption by up to 0.008 eV (0.4%), a wider cell (where the site was the same) by 0.009 eV (0.5%), and more held layers by 0.02 eV (1.2%), where the percentages are of those energies' mean size.", "method": "Plane-wave PAW DFT in our DFT code. rev-vdW-DF2 made the structures and vibrations, from starts that learned potentials proposed, and r²SCAN+rVV10, optB88-vdW and RPBE are single points on those structures. optB88-vdW is close kin to rev-vdW-DF2, so their agreement shows little, and RPBE has no dispersion, so it binds large fragments too weakly. A star marks what is adsorbed. Each fragment is alone in its cell on a clean face, where a film that grows is crowded and rough. Energies are electronic, with no zero-point energy unless they say so. The slab is Ir72, with its lowest 36 atoms held, in a cell of 1.09 nm² by 25 Å, with a dipole correction. Its k-mesh is 2×2 shifted for structures and 3×3 shifted for energies, which are extrapolated from a Gaussian smearing of 0.2 eV. Each energy had a search for lower electronic states. rev-vdW-DF2's also tested for a magnet, and the other methods have spin only where it found one. Wavenumbers are with the slab held still, so by the reduced mass the stretch of a bond to one of its atoms is too low, by up to about half where that atom is much the lighter. Reactants and products are each at their lowest found, and apart, from runs that aren't among those timed here. Atoms count as bonded within 1.22 times the sum of their covalent radii plus 0.1 Å, and hollows of different stacking aren't told apart.", "search": "The learned potential PET-MAD began 18 scans and 40 guesses with the bonds half made, and refined the lowest, which it also tried at 24 other places. Another learned potential climbed from 32 copies of the lowest tops. DFT tried 1 of the lowest paths, and a lower one may exist. Moves between sites and conformers are taken to be faster than the step. One calculator jumped between all these structures, which is the likely cause of any warning on its trajectory's energy.", "known_errors": ["Against 15 barriers of small molecules on Ru, Rh, Ir and NiAl, derived from measurements (three are those of functionals that match molecular beams, one of them RPBE), the mean absolute error was 0.41 eV (46% of the mean size) in rev-vdW-DF2, 0.50 (55%) in r²SCAN+rVV10, 0.35 (39%) in optB88-vdW and 0.16 (18%) in RPBE. On average rev-vdW-DF2 put the 7 from the gas 0.56 eV (77%) too low, the 5 splittings on the surface 0.29 eV (31%) too low and the 3 recombinations 0.28 eV (22%) too high. In rev-vdW-DF2, 29 differences between them of over 0.2 eV (0.87 on average) were 58% off, and 86% had the right sign. So rev-vdW-DF2 missed our pass mark (0.2 eV and 25%, with differences under 50% off and 85% right in sign). RPBE met it. Trends between faces are barely tested. No measured case had a halogen, a precursor or a large ligand, or was on Mo or a silicide.", "A random 162 steps were searched again on PET-MAD alone, about three times as hard and from another seed. In rev-vdW-DF2 its top was over 0.1 eV lower (about 14% of a typical barrier) in 24, and that much higher in 11. Only 10 of the lower ones were converged saddles that lead to the products, and those were at most 0.5 eV lower.", "As a test of the program alone, VASP made r²SCAN+rVV10 single points on the same structures for 1099 steps of smaller fragments without spin. Its barriers differed from our DFT code's by a mean 0.004 eV (0.6% of their mean size), and by at most 0.03."], "outcome": "The top is a saddle that was converged on DFT's forces, with a negative curvature along its mode. DFT relaxations from its two sides gave the structures before and after it. Those could stop at 0.05 eV/Å, so either may be a shelf and no true minimum.", "top_above_the_reactants_eV": {"rev-vdW-DF2": 0.8, "r²SCAN+rVV10": 0.88, "optB88-vdW": 0.87, "RPBE": 0.91, "range": "0.11 eV, 13% of their mean size (0.08 eV without RPBE)"}, "reaction_energy_eV": {"rev-vdW-DF2": -1.15, "r²SCAN+rVV10": -1.35, "optB88-vdW": -0.95, "RPBE": -0.98, "range": "0.40 eV, 36% of their mean size (0.40 eV without RPBE)", "signs": "agree"}, "rates": {"about": "By transition-state theory, at kT/h over the highest in free energy of the top and the two sides, with no tunnelling, diffusion or count of equivalent paths. Where two fragments meet, a constant is per site, and is to be multiplied by both coverages. The adsorbate's atoms vibrate harmonically on a rigid slab, with imaginary modes and those under 50 cm⁻¹ raised to that, which understates the entropy of what is loosely bound.", "°C": [200, 300, 400], "forward": {"rev-vdW-DF2_zero_point_change_to_the_top_eV": -0.13, "rev-vdW-DF2_prefactor_over_the_top_at_300_°C_per_s": "8.6e+12", "log10_rate_constant_per_s": {"rev-vdW-DF2": [5.7, 7.0, 8.0], "r²SCAN+rVV10": [4.9, 6.4, 7.4], "optB88-vdW": [4.9, 6.4, 7.4], "RPBE": [4.5, 6.1, 7.2], "range": [1.2, 0.9, 0.8], "range_without_RPBE": [0.8, 0.6, 0.6]}}, "backward": {"rev-vdW-DF2_zero_point_change_to_the_top_eV": -0.07, "rev-vdW-DF2_prefactor_over_the_top_at_300_°C_per_s": "6.2e+13", "log10_rate_constant_per_s": {"rev-vdW-DF2": [-6.3, -2.7, -0.2], "r²SCAN+rVV10": [-9.2, -5.2, -2.3], "optB88-vdW": [-4.9, -1.6, 0.8], "RPBE": [-5.7, -2.2, 0.2], "range": [4.3, 3.6, 3.1], "range_without_RPBE": [4.3, 3.6, 3.1]}}}, "in_rev-vdW-DF2": {"apart": {"SiHOC(CH3)(CHC(CH3)(O))*": "O to 1 Ir; C to 1 Ir (×2); Si to 2 Ir", "SiOC(CH3)(CHC(CH3)(O))*": "C to 1 Ir (×3); O to 1 Ir; Si to 5 Ir", "H*": "H to 2 Ir"}, "along_the_path": {"before": {"eV_against_the_top_on_the_structures_mesh": -0.76, "parting_Si15–H16_Å": 1.49, "bonded": "O to 1 Ir; C to 1 Ir (×2); Si to 2 Ir"}, "top": {"eV_against_the_top_on_the_structures_mesh": 0.0, "parting_Si15–H16_Å": 1.67, "bonded": "C to 1 Ir (×2); O to 1 Ir; Si to 3 Ir; H to 1 Ir"}, "after": {"eV_against_the_top_on_the_structures_mesh": -0.61, "parting_Si15–H16_Å": 4.11, "bonded": "C to 1 Ir (×2); O to 1 Ir; Si to 3 Ir; H to 2 Ir"}}, "at_the_top": {"bonds_to_the_slab_Å": {"C5–Ir(s)": [2.18], "O6–Ir(s)": [2.05], "C7–Ir(s)": [2.2], "Si15–Ir(s)": [2.33, 2.35, 2.94], "H16–Ir(s)": [1.95]}, "own_bonds_Å": {"C1–C5": 1.51, "C5–O6": 1.36, "C5–C7": 1.47, "C7–C9": 1.42, "C9–C10": 1.48, "C9–O14": 1.35, "O14–Si15": 1.75, "Si15–H16": 1.67}, "bader_charge_e": 0.48, "bader_charges_e": {"C1": 0.03, "C5": 0.53, "O6": -0.98, "C7": -0.1, "C9": 0.6, "C10": 0.01, "O14": -1.32, "Si15": 1.83}, "work_function_eV": {"clean": 5.53, "with_it": 4.71}, "d_band_centre_of_the_bonded_atoms_when_clean_eV": -1.96, "largest_move_of_a_slab_atom_Å": 0.14, "wavenumbers_cm-1": "455i 62 83 102 137 168 179 188 217 220 235 295 329 342 359 404 455 475 535 567 595 626 783 857 866 958 981 993 1004 1099 1193 1215 1298 1300 1340 1348 1378 1399 1411 1420 1437 2898 2923 2942 2986 3028 3039 3049", "structure_Å": "C1 0.00 0.00 2.68; H2 -0.16 0.24 3.74; H3 -0.97 0.04 2.17; H4 0.40 -1.02 2.60; C5 0.94 1.03 2.09; O6 0.41 2.28 1.98; C7 2.37 0.74 2.22; H8 2.60 -0.28 2.54; C9 3.49 1.62 2.17; C10 3.41 3.08 2.38; H11 2.40 3.46 2.22; H12 4.13 3.61 1.73; H13 3.72 3.29 3.42; O14 4.74 1.11 2.17; Si15 5.46 0.12 0.92; H16 6.39 -1.21 1.31; Ir(s) 1.77 0.73 0.10; Ir(s) -0.38 2.48 0.10; Ir(s) 5.29 0.83 -1.32; Ir(s) 5.96 -2.65 0.07; Ir(s) 3.74 -1.10 -0.07"}}, "run_times": ["a search for a fragment's poses with the learned potential PET-MAD (88 atoms): 1,337 s on 16 vCPUs (Intel Xeon).", "a search for a step's saddles with the learned potential PET-MAD (88 atoms): 1,853 s on 16 vCPUs (AMD EPYC).", "rev-vdW-DF2 search for a saddle and its ends in our DFT code, with the learned potential PET-MAD choosing the steps, 2 runs (88 atoms): 606 to 687 s each on 16 vCPUs (AMD EPYC).", "rev-vdW-DF2 relaxation of a slab in our DFT code (72 atoms): 37 s on 16 vCPUs (AMD EPYC).", "rev-vdW-DF2 single point on a slab in our DFT code, with a search for lower electronic states, 3 runs (72 to 88 atoms): 23 to 357 s each on 16 vCPUs (AMD EPYC).", "r²SCAN+rVV10 single point on a slab in our DFT code, with a search for lower electronic states, 2 runs (72 to 88 atoms): 120 to 194 s each on 16 vCPUs (AMD EPYC).", "optB88-vdW single point on a slab in our DFT code, with a search for lower electronic states, 2 runs (72 to 88 atoms): 48 to 68 s each on 16 vCPUs (AMD EPYC).", "RPBE single point on a slab in our DFT code, with a search for lower electronic states, 2 runs (72 to 88 atoms): 37 to 50 s each on 16 vCPUs (AMD EPYC).", "searches for saddles and their ends with a learned potential, and not DFT (88 atoms): 42 s on one shared H100.", "rev-vdW-DF2 force constants of an adsorbate by finite differences in our DFT code, 3 runs (88 atoms): 735 to 1,609 s each on 16 vCPUs (AMD EPYC, Intel Xeon)."]}